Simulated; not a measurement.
{"film": "amorphous In–Sb oxide (In:Sb = 5:1)", "defect": "one added H", "series": "Added H atoms in amorphous In–Sb oxide (In:Sb = 5:1), from site to site", "method": "Plane-wave PAW DFT in our DFT code, at the one k-point (¼, ¼, ¼) and at the film's own fixed lattice. r²SCAN found the structures, with the middle of a smooth cutoff at 330 eV in the searches and then at 540 eV. HSE06, DD-PBE0 and HISS are single points at those structures, at 510 eV. DD-PBE0 has 1/ε∞ = 0.25 of exact exchange, by the film's calculated ε∞, and HISS is a double range-separated hybrid. An even number of electrons was relaxed without spin, and then tested for a lower magnetic state in r²SCAN, but in the hybrids only at saddles with a narrow gap. \"HSE06, relaxed\" is no single point, but has each structure converged again in HSE06. At each charge DFT relaxed starting structures about the site, and for a full shell that stayed there a learned potential proposed more. The lowest form at the site was taken, which needn't be the lowest in the cell. Where hops were searched, it then settled, step by step, into any lower minimum that it reaches with its electrons kept, either over less than 0.2 eV or, if that minimum is no hop away, by a way no higher than its lowest hop. Values are for the settled form unless they say otherwise. H was searched throughout one sphere, of radius 3.5 Å about an O, so its forms lie at different places. At +1 it's a hydroxyl. At −1 it was searched as H⁻ on metal, and separately as a hydroxyl beside two electrons that metals trap within 4.2 Å of the H, and a level takes the lower of those in each method unless it says otherwise. That second search mostly began by drawing two metals together as the O between them made way, or by making room for a lone pair on any Sn, Sb or Ge. It had no learned potential, hops or settling, so how fast its form arises is unknown, and charge 0 wasn't started from it. A formation energy has the Fermi level at the conduction edge, counts O from ½O₂ and H from ½H₂ at rest, and has Kumagai and Oba's correction for a charge's images. A level (q/q′) is the Fermi level at which those charges tie. Levels are counted from the same method's conduction edge in the perfect cell, with its atoms at rest, so a negative one is in the gap and a positive one in the band. That edge is at Γ, from a 2×2×2 mesh. Electrons that spread over more than a quarter of the atoms are the band's, and give no value. Atoms' shares and charges, lengths and harmonic wavenumbers are r²SCAN's. A free energy adds the ideal gas and three modes for each atom that comes or goes, and no other change in the film's vibrations or edges. To see whether the glass itself had relaxed, each full shell's form was undone, with any missing O put back in the best of up to 25 holes. A form one hop away wasn't, and may include such a gain. It's the end of one of the lowest few hops, and others may end lower. A metal counts as bonded to O and to H within 2.65 and 2.45 Å for In and 2.55 and 2.25 Å for Sb. A bond to O is broken or made if it passes that by 0.15 Å on both sides. Coordinates are in Å from the O, the vacant site, the H or the middle of two H.", "film's_making": "The film is modelled by 6 cubic and periodic cells of 160 atoms, with no surface and no hydrogen of their own. They're fully oxidised (In at +3, Sb at +5), so no cation dopes them, and they have no carriers. A learned potential cooled each from a melt, at 30 K/ps from 1,900 to 700 K, at no pressure. Its cations began mixed at random, and cells so small can't show whether they would separate. 4 more of this film's cells were dropped for an O–O bond. r²SCAN relaxed the cells to zero pressure, though a cube keeps a shear stress, mostly of 1 to 2 GPa, and aged them: it put a vacancy (neutral, and +2) or a proton at each O, or a hydride beside each metal atom, relaxed, undid that and relaxed again, and kept forms that were over 0.04 eV lower with no O–O or metal–metal bond. A wider search can still find lower ones. A sputtered or ALD film isn't made so, and its structure may differ.", "known_errors": "A random sample of defects was repeated, across some tens of amorphous oxides of In or Sn with various other cations. At the same structures, 34 r²SCAN levels differed in VASP by 0.03 eV, and 70 formation energies by 0.05 (root mean squares; 2 and 4% of the gap). From each method's conduction edge, 136 levels lay on average 0.53 eV higher in r²SCAN than in the RPA with G₀W₀'s edge, and 0.38 higher in HSE06 (20 and 14% of G₀W₀'s gap). DD-PBE0's and HISS's differed from the RPA's by 2 and 4% of it (root mean squares), though their gaps are 19 and 23% wider. None of those was a one-electron level, or that of a hydroxyl's own search. At 16 sites in ten oxides with other cations than In, Ga and Zn, about 50% more starts were added to r²SCAN's search for a hydroxyl at −1. Fourteen kept their energy within 0.05 eV. One came out 0.09 eV higher, and one 0.74 lower, which lowers its level by about a third of r²SCAN's gap. The following tests are of the same methods in amorphous In–Ga–Zn oxides. At 34 sites r²SCAN's search was repeated with twice the effort and another seed. Of their 60 forms, 49 kept their energy within 0.05 eV. Seven came out lower, by up to 0.4 eV (about 30% of r²SCAN's gap), and four higher, by up to 0.75. Forms in five compositions were relaxed again in cells eight times as large, in r²SCAN at the lower cutoff and with no new search. Some bare vacancies then gave their electrons to the band, and fell by 0.4 to 1.5 eV (30% of r²SCAN's gap or more), so the small cell can hold forms that a film wouldn't. They were all three neutral ones whose filled level lay within 0.3 eV of the conduction edge, three of 13 from there to 0.7, and seven of nine at +1 within 0.6, but none of 13 deeper forms. With electrons kept at the defect, 39 levels moved by 0.05 eV (root mean square; 4% of that gap), and 81 formation energies by 0.06, but 20 others, in which more than five atoms move over 0.5 Å, by 0.18 (15%). Those tests were made before the hydroxyl was searched at −1. With about twice the starts its energy stayed within 0.05 eV at 17 of 24 sites, fell at six, by up to 0.3 eV (about 25% of r²SCAN's gap), and rose at one, by 0.4. A site then also starts from the whole cell's other minima, which lowered about one in eight, by a median of 0.3 eV and up to 1.2. Others may be missed by as much. In cells eight times as large, 20 forms with two electrons trapped beside one H were relaxed again too. Five of the nine whose filled level lay over r²SCAN's conduction edge or within 0.3 eV of it gave them to the band, but none of 11 deeper ones. With their electrons kept, their levels moved by 0.05 eV (root mean square; 3% of r²SCAN's gap). With the hydroxyl, 13 r²SCAN levels differed in VASP by 0.02 eV (2% of the gap), and 11 lay on average 0.57 eV over the RPA's, HSE06's 0.36 over, DD-PBE0's 0.04 under and HISS's 0.06 over (19, 12, 1 and 2% of G₀W₀'s gap). The correction for images puts its whole charge at the H, which by a model of two point charges lowers its level by about 0.02 eV.", "lab_check": "Nothing that this method gives for defects in this film has been checked against measurements. Against six measured amorphous oxides with Sn or Mg, HSE06's gaps were on average 31% too narrow, and HISS's and DD-PBE0's 12 and 15% off (root mean squares). What follows is of the same method in oxides of In, Ga and Zn alone. We found no measured thermodynamic level or formation energy of this defect in an amorphous film, so those and their trends with composition are unchecked. r²SCAN and HSE06 make H a shallow donor in crystalline ZnO, In₂O₃ and β-Ga₂O₃, as H or muonium is observed to be, while DD-PBE0 and HISS put its (+1/−1) level 0.3 eV under β-Ga₂O₃'s conduction edge. In dense amorphous InGaZnO₄ each method makes the lowest H⁺ stabler than the lowest H⁻ up to the conduction edge, in all eight cells, and in HSE06 no neutral atom was stable at any of 58 sites, as measured carriers and muons imply. A hydroxyl beside two trapped electrons, which was searched after that check, is stabler than the cell's lowest H⁺ at the edge in one of them in DD-PBE0 and HISS, and in none in r²SCAN or HSE06. With no bar set, H⁻'s filled level there (at the 50 or so sites where it stood out from the valence band) was on average 27% shallower in HSE06 than a measured state that grows with H but may be OH's, and 3 to 6% deeper in HISS and DD-PBE0. Five of hydrogen's harmonic wavenumbers in crystalline ZnO and In₂O₃ were 5.3% from measured ones in r²SCAN (root mean square, with the stretches' anharmonicity taken out), which just misses our bar of 5%. HSE06's gap of amorphous InGaZnO₄ is 21% under measured ones, and DD-PBE0's and HISS's are 8 to 9% over.", "cell": {"atoms": "In50 Sb10 O100", "side_Å": 12.83, "film's_density_g/cm³": 6.74}, "site": "cell 2, site 60, an O that was chosen at random, apart from its cell's others", "cell's_gap_eV": {"r²SCAN": 1.15, "HSE06": 2.13, "DD-PBE0": 2.82, "HISS": 3.11, "HSE06, relaxed": 2.22}, "calculated_static_permittivity_in_the_correction": 16.4, "charges": [{"charge": "+1", "starting_structures": "55, of which 7 went to another place or bonding", "hydrogen_is": "a hydroxyl", "hydrogen": [{"nearest_O_Å": 0.99, "next_O_Å": 1.79, "between_those_O_Å": 2.73, "nearest_O's_metals": "In at 2.16 Å (6 O), In at 2.19 Å (5 O), In at 2.32 Å (7 O)", "Bader_charge_e": 0.62}], "from_the_chosen_site_Å": 2.57, "film's_change": {"furthest_move": "In by 1.43 Å", "move_over_0.5_Å": "1 In and 1 O", "bonds_broken": "4 In–O", "bonds_made": "3 In–O"}, "atoms_within_3.5_Å_xyz": "H 0.00 0.00 0.00; O -0.31 0.47 0.81; O 0.82 -1.25 -0.98; In -0.01 -1.23 2.16; O 2.15 1.43 0.15; O -0.16 2.19 -1.53; In -2.40 0.80 1.25; In 0.25 2.72 0.72; In 2.55 0.07 -1.39; O -2.86 0.44 -0.83; In -1.56 1.00 -2.54; O -0.24 -2.97 1.09; O 2.07 -0.88 2.26; O -2.26 -1.28 2.03; Sb 0.70 -3.30 -0.57; In 0.28 -1.65 -3.03", "H's_wavenumbers_cm⁻¹": [3253, 1038, 910], "formation_energy_eV": {"r²SCAN": -1.38, "HSE06": -1.19, "DD-PBE0": -0.89, "HISS": -0.73, "HSE06, relaxed": -1.14}, "of_which_the_images'_correction_in_r²SCAN_eV": 0.07}, {"charge": "0", "searched_without": "any start from the hydroxyl beside trapped electrons, which with one electron may be a form too, and the lowest", "starting_structures": "2, of which 1 trapped their charge elsewhere in the film and 1 gave electrons to the conduction band", "no_form": "r²SCAN found none here, and the hybrids weren't tried."}, {"charge": "−1", "searched_as": "H⁻ on metal", "starting_structures": "45, of which 12 went to another place or bonding and 15 gave electrons to the conduction band", "hydrogen_is": "H on metal", "hydrogen": [{"nearest_O_Å": 2.333, "its_metals": "Sb at 1.80 Å (5 O), In at 2.31 Å (5 O), In at 2.41 Å (5 O)", "Bader_charge_e": -0.45}], "from_the_chosen_site_Å": 2.82, "film's_change": {"furthest_move": "O by 0.83 Å", "move_over_0.5_Å": "1 O and 1 Sb", "bonds_made": "1 In–O"}, "atoms_within_3.5_Å_xyz": "H 0.00 0.00 0.00; Sb -0.12 1.79 0.04; In 1.83 -1.14 0.82; O -1.71 1.15 1.10; In -1.95 -0.96 1.05; O 1.49 -1.51 -1.25; O 1.83 1.72 -0.26; O -0.10 -2.33 1.04; O -0.10 1.63 -1.98; O 1.41 0.14 2.40; In -0.48 -2.65 -1.07; In 0.56 -0.21 -2.88; O -1.15 -1.30 -2.60; O 0.53 2.57 1.77; O -1.33 -0.60 3.11; O -2.62 -2.14 -0.60", "H's_wavenumbers_cm⁻¹": [1563, 1002, 705], "highest_filled_Kohn–Sham_level_with_over_8%_on_H,_where_near_or_over_the_valence_edge_eV": {"HISS": -2.87, "HSE06, relaxed": -2.01}, "formation_energy_eV": {"r²SCAN": 1.64, "HSE06": 1.54, "DD-PBE0": 1.23, "HISS": 1.14, "HSE06, relaxed": 1.5}, "of_which_the_images'_correction_in_r²SCAN_eV": 0.09, "a_lower_form_one_hop_away": {"hop": "from H on metal to a hydroxyl", "barrier_in_r²SCAN_eV": 0.76, "formation_energy_eV": {"r²SCAN": 1.33, "HSE06": 1.24, "DD-PBE0": 0.95, "HISS": 1.07, "HSE06, relaxed": 1.18}}, "to_add_for_a_free_energy_eV": {"for its H, against 0.05 bar of H₂": {"100 °C": 0.32}}}, {"charge": "−1", "searched_as": "a hydroxyl beside two trapped electrons", "starting_structures": "95, of which 17 went to another place or bonding, 63 gave electrons to the conduction band and 6 trapped their charge elsewhere in the film", "hydrogen_is": "a hydroxyl", "hydrogen": [{"nearest_O_Å": 0.992, "next_O_Å": 1.76, "between_those_O_Å": 2.75, "nearest_O's_metals": "In at 2.21 Å (5 O), In at 2.24 Å (6 O), In at 2.47 Å (6 O)", "Bader_charge_e": 0.61}], "trapped_electrons": {"of_the_highest_filled_level": "Sb with 4 O has 25% (and gains 1.01 e)"}, "from_the_chosen_site_Å": 1.19, "film's_change": {"furthest_move": "Sb by 1.32 Å", "move_over_0.5_Å": "1 Sb, 4 O and 2 In", "bonds_broken": "4 In–O and 1 Sb–O", "bonds_made": "1 In–O"}, "atoms_within_3.5_Å_xyz": "H 0.00 0.00 0.00; O 0.89 0.37 -0.22; O -1.59 -0.54 0.54; O -0.42 -1.86 -1.71; O -1.79 1.44 -1.15; In 1.83 0.37 1.82; In 1.54 -0.83 -1.95; In -0.93 2.40 0.52; O 0.98 -1.68 1.90; In -2.26 -0.69 -1.53; O 0.23 1.85 2.26; In -1.11 -2.11 1.80; In 2.16 2.36 -0.97; O 0.96 1.92 -2.72", "H's_wavenumbers_cm⁻¹": [3177, 1106, 922], "trapped_electrons'_Kohn–Sham_level_eV": {"r²SCAN": -0.57, "HSE06": -1.23, "DD-PBE0": -1.9, "HISS": -1.91, "HSE06, relaxed": -1.21}, "formation_energy_eV": {"r²SCAN": 0.51, "HSE06": 0.48, "DD-PBE0": 0.16, "HISS": 0.23, "HSE06, relaxed": 0.42}, "of_which_the_images'_correction_in_r²SCAN_eV": 0.09, "relaxed_at_+1,_in_r²SCAN_at_the_lower_cutoff": {"over_the_form_given_at_+1_eV": 0.37, "film's_furthest_atom_from_its_first_place_Å": 0.33}}], "level_(+1/−1)_from_the_conduction_edge_eV": {"r²SCAN": 0.94, "HSE06": 0.84, "DD-PBE0": 0.53, "HISS": 0.48, "HSE06, relaxed": 0.78}, "that_level_with_each_form_at_−1_eV": {"searched as H⁻ on metal": {"r²SCAN": 1.51, "HSE06": 1.37, "DD-PBE0": 1.06, "HISS": 0.93, "HSE06, relaxed": 1.32}, "searched as a hydroxyl beside two trapped electrons": {"r²SCAN": 0.94, "HSE06": 0.84, "DD-PBE0": 0.53, "HISS": 0.48, "HSE06, relaxed": 0.78}}, "that_level_with_the_lower_forms_one_hop_away_eV": {"r²SCAN": 0.94, "HSE06": 0.84, "DD-PBE0": 0.53, "HISS": 0.48, "HSE06, relaxed": 0.78}, "stable_charge_at_the_conduction_edge,_before_any_hop": {"r²SCAN": "+1", "HSE06": "+1", "DD-PBE0": "+1", "HISS": "+1", "HSE06, relaxed": "+1"}, "those_methods_agree_on_it": true, "note_on_the_runs": "A run of rough relaxations has up to four, with the time of all and the steps of the longest.", "run_times": ["rough r²SCAN relaxations of a search, in our DFT code, 58 runs (160 to 161 atoms): 55 to 2,278 s each on 4 vCPUs (AMD EPYC, Intel Xeon).", "relaxations with a learned potential, and not DFT, 2 runs (161 atoms): 7 to 10 s each on one shared H100.", "r²SCAN relaxation and single point, in our DFT code, 5 runs (160 to 161 atoms): 161 to 532 s each on 8 vCPUs (AMD EPYC, Intel Xeon, Intel Xeon 6975P-C).", "single points in HSE06, DD-PBE0, HISS, with the search for lower states, in our DFT code, 3 runs (161 atoms): 40 to 52 s each on one H100.", "HSE06 relaxation and single point, in our DFT code, 3 runs (161 atoms): 22 to 26 s each on one H100.", "r²SCAN force constants by finite differences, in our DFT code, 3 runs (161 atoms): 175 to 884 s each on 8 vCPUs (AMD EPYC, Intel Xeon, Intel Xeon 6975P-C).", "the molecule H₂ in each method, in our DFT code (2 atoms): 65 s on one H200.", "single points in HSE06, DD-PBE0, HISS, with the search for lower states, in our DFT code (160 atoms): 982 s on 16 vCPUs (Intel Xeon).", "HSE06 relaxation and single point, in our DFT code (160 atoms): 484 s on 16 vCPUs (AMD EPYC).", "single points in r²SCAN, HSE06, DD-PBE0, HISS, with the search for lower states, in our DFT code (160 atoms): 3,485 s on 32 vCPUs (Intel Xeon).", "single points in HSE06, with the search for lower states, in our DFT code (160 atoms): 36 s on one H100."]}